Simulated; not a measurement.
{"formula": "CsErP4O12", "space_group": "P2_1/c", "property": "elastic stiffness", "method": {"name": "r²SCAN, from the stresses under strains of about 1% with the atoms relaxed, at 0 K", "program": "our DFT code", "known_error": "In our tests of r²SCAN on semiconductors and insulators without moments, the bulk modulus was typically 6% from the measured one (167 crystals), and the shear modulus 4%, mostly too high (57)."}, "notes": ["The constants are the independent ones, in Voigt's notation, with x along a and y in the plane of a and b.", "The first three moduli are a polycrystal's, as Hill's means of Reuss's and Voigt's bounds, and they give the sound speeds and the Debye temperature. The hydrostatic bulk modulus is a single crystal's, in the limit of zero pressure. The minimum conductivity is Cahill's estimate of what vibrations alone would carry in the same solid fully disordered, at high temperature, and isn't the crystal's.", "An elastically stable crystal can still have unstable vibrations.", "With 4f held in the core, any softening from those electrons' order or their response to a strain is left out. In our tests on 19 such crystals of trivalent lanthanides, eight of them elements, the bulk modulus was typically 4% from the measured one.", "The remaining notes are on the crystal's structure and ground state.", "Er is calculated as trivalent, with its 4f electrons held in the core, so their moment and levels are left out. Its PAW file is pslibrary's, regenerated with an added f projector that was set by agreement with VASP.", "The gap in r²SCAN is usually too narrow, but the 4f levels that are left out, above all Pr's and Tb's, can really lie inside a wide gap, and make the real one narrower still."], "values": {"bulk_modulus_GPa": 67.9, "shear_modulus_GPa": 42.2, "young_modulus_GPa": 105, "poisson_ratio": 0.24, "elastically_stable": true, "elastic_constants_GPa": {"C11": 104, "C12": 41.4, "C13": 36.4, "C22": 127, "C23": 54.5, "C33": 137, "C44": 58.8, "C55": 37.9, "C66": 44.8, "C15": -9.5, "C25": -15.8, "C35": -7.2, "C46": -15.7}, "density_g_per_cm3": 4.24, "hydrostatic_bulk_modulus_GPa": 65.5, "bulk_modulus_bounds_GPa": [65.5, 70.3], "shear_modulus_bounds_GPa": [40.4, 44.0], "universal_anisotropy_index": 0.52, "bulk_over_shear_modulus": 1.61, "young_moduli_along_x_y_z_GPa": [87.0, 94.6, 109], "linear_compressibilities_along_x_y_z_per_TPa": [6.84, 4.49, 3.93], "longitudinal_sound_speed_km_per_s": 5.41, "transverse_sound_speed_km_per_s": 3.15, "mean_sound_speed_km_per_s": 3.5, "debye_temperature_K": 439, "minimum_lattice_thermal_conductivity_W_per_m_K": 1.2}, "structure": {"cell": {"a": 10.209, "b": 8.83, "c": 12.809, "beta": 123.39}, "sites": [["Cs", "4e", 0.2178, 0.0642, 0.0408], ["Er", "4e", 0.3161, 0.7267, 0.8191], ["P", "4e", 0.0302, 0.0264, 0.2876], ["P", "4e", 0.1995, 0.6117, 0.0277], ["P", "4e", 0.3305, 0.1724, 0.3715], ["P", "4e", 0.391, 0.0905, 0.7437], ["O", "4e", 0.0402, 0.5472, 0.907], ["O", "4e", 0.0799, 0.5852, 0.7281], ["O", "4e", 0.1274, 0.5956, 0.2934], ["O", "4e", 0.1603, 0.1583, 0.3509], ["O", "4e", 0.1633, 0.7137, 0.1012], ["O", "4e", 0.2707, 0.0463, 0.6003], ["O", "4e", 0.2835, 0.2078, 0.7609], ["O", "4e", 0.2964, 0.6728, 0.9834], ["O", "4e", 0.3748, 0.0277, 0.3396], ["O", "4e", 0.4238, 0.5442, 0.3242], ["O", "4e", 0.4346, 0.2445, 0.4955], ["O", "4e", 0.4757, 0.6758, 0.7437]], "relaxed_in": "r²SCAN", "starting_structure": "a calculated one from the Materials Project"}, "ground_state": {"method": "r²SCAN", "program": "our DFT code", "energy_above_hull_meV_per_atom": 0, "magnetic_order_without_4f_moments": "none"}, "run_times": {"this_property": ["Our DFT code, r²SCAN relaxation in a fixed cell for the elastic constants, 9 runs (72 atoms, 24 k-points): from 32 s (3 steps) to 2.9 min (7 steps) on 16 vCPUs (Intel Xeon), summing to 14 min."]}}